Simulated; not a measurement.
{"material": "Pm-3m Cu₃Au(111) on P6₃/mmc Hf₂S(0001)", "family": "joints between two conductors", "design": {"substrate": "Hf2S", "film": "Cu3Au", "fit": 1}, "method": "One abrupt interface between two stoichiometric slabs in vacuum, at 0 K, with the film strained to the substrate. Indices are on the axes of each space group's standard setting. Each crystal was relaxed beforehand in r²SCAN+rVV10 in VASP. The learned potential PET-MAD ranked its faces and endings, and with D3 chose the arrangement, and but for magnetic metals and some other magnets set the film's thinning and inner displacements and each slab's far face, which DFT holds as they are. r²SCAN+rVV10 in our DFT code (PAW, 480 eV, dipole correction) relaxed up to 6 Å on each side of the interface, and the same atoms of each slab alone, for up to three pairs of endings. The values are those of the pair with the highest work of separation less the cost of its two cuts, which is the potential's less what the bare slabs gain in DFT.", "check_against_measurements": {"summary": "The works were compared with published values for 30 pairs. The 6 pairs of solid elements, whose values rest on estimated surface energies, were 0.27 J/m² off (root mean square), but the 24 of a metal on a carbide, nitride or boride, mostly measured as liquid drops and then raised by 28% (the median by which the solid metals' calculated surface energies exceed their liquids' measured surface tensions), were 1.3 J/m² too high on average, and their differences hardly beat predicting none (1.15 against 1.26 J/m²). The work functions of 41 faces, nearly all of elements, were 0.31 eV off, and 0.11 eV too low on average. Works between other compounds, and the distance, are unchecked. About a fifth of the library was added after this comparison: most of its magnets, ordered alloys and semimetals, every crystal of over 24 atoms, and those with Pr, Nd or a noble gas.", "properties": {"work of separation": {"bar": "missed, with an error in a change of 1.18 J/m², against a bar of 0.45 and 1.44 for predicting no change", "least_change_taken_as_resolved": "1.45 J/m²"}, "contact potential": {"bar": "missed, with an error in a change of 0.41 eV, against a bar of 0.30 and 0.82 for predicting no change", "least_change_taken_as_resolved": "0.45 eV"}}}, "warnings": ["Nothing tests how far the two crystals would react in time, or whether this interface could be grown. Other faces, endings or oxygen contents can give very different values."], "substrate": {"formula": "Hf2S", "space_group": "P6_3/mmc", "lattice_lengths_A": [3.366, 3.366, 11.71], "face": "(0001)", "cells_in_the_ending": 1, "outer_planes_before_relaxing": "Hf, Hf at 2.3 Å", "on_the_relaxed_bare_face": "each element's outermost atom lies at a depth of 0.0 Å for Hf and 4.1 Å for S", "bare_work_function_eV": 4.49}, "film": {"formula": "Cu3Au", "space_group": "Pm-3m", "lattice_lengths_A": [3.726, 3.726, 3.726], "face": "(111)", "cells_in_the_ending": 1, "outer_planes_before_relaxing": "Cu₃Au, Cu₃Au at 2.2 Å", "on_the_relaxed_bare_face": "each element's outermost atom lies at a depth of 0.0 Å for Au and 0.1 Å for Cu", "note": "The lattice lengths are the unstrained crystal's, and the bare levels the strained film's.", "bare_work_function_eV": 5.08}, "fit": "3 cells of Cu₃Au(111) on 7 of Hf₂S(0001), with [11-2] along [5-4-10], in 68.7 Å² and 114 atoms; the film is strained by −2.4% and −2.4% in the plane and +1.8% along its normal", "values": {"work_of_separation_J_per_m2": 3.79, "shortest_distance_across_A": 2.62, "contact_potential_eV": 0.59}, "standard_errors": {}, "definitions": {"work_of_separation_J_per_m2": "The energy to part the interface into two relaxed slabs, with the film still strained.", "shortest_distance_across_A": "The shortest distance between an atom of the substrate and one of the film.", "contact_potential_eV": "The film's work function less the substrate's, on the bare faces that join."}, "search": ["the learned potential PET-MAD, with D3's dispersion, relaxed 32 placings of 2 pairs of endings, and has a work of separation of 3.94 J/m² for this one", "Hf₂S ends, before relaxing and in one cell of its face, in Hf, Hf at 2.3 Å", "Cu₃Au ends, before relaxing and in one cell of its face, in Cu₃Au, Cu₃Au at 2.2 Å"], "other_endings": [], "bonding": "shortest distance across 2.62 Å (Cu–Hf, the film's atom first); contacts within 1.17 times their covalent radii and 0.7 Å of both atoms' shortest: Cu–Hf 24.8 per nm² at 2.62–3.28 Å, Au–Hf 10.2 per nm² at 2.63–3.22 Å", "structure": {"cell_A": [[-1.683, 8.744, 0.0], [-6.732, -5.83, 0.0], [0.0, 0.0, 38.4]], "symbols": "S Hf Hf S Hf Hf S Hf Hf S Hf Hf S Hf Hf S Hf Hf S Hf Hf S Hf Hf S Hf Hf S Hf Hf S Hf Hf S Hf Hf S Hf Hf S Hf Hf Cu Cu Cu Au Cu Cu Cu Au Cu Cu Cu Au Cu Cu Cu Au Cu Cu Cu Au Cu Cu Cu Au Cu Cu Cu Au Cu Cu Cu Au Cu Cu Cu Au Cu Cu Cu Au Cu Cu Cu Au Cu Cu Cu Au Cu Cu Cu Au Cu Cu Cu Au Cu Cu Cu Au Cu Cu Cu Au Cu Cu Cu Au Cu Cu Cu Au", "substrate_atoms": 42, "positions_from_the_learned_potential_A": [[-5.05, -2.92, 7.59], [-5.05, -0.97, 9.12], [-3.37, -1.94, 11.53], [-5.05, -2.92, 13.31], [-3.37, -1.94, 15.07], [-5.08, -0.94, 17.38], [-6.73, -0.0, 7.59], [-6.73, 1.94, 9.12], [-5.05, 0.97, 11.53], [-6.74, -0.0, 13.31], [-5.04, 0.98, 15.04], [-6.71, 1.94, 17.42], [-3.37, -0.0, 7.59], [-3.36, 1.94, 9.12], [-1.68, 0.97, 11.53], [-3.36, -0.0, 13.3], [-1.66, 0.96, 15.05], [-3.34, 1.85, 17.41], [-5.05, 2.91, 7.59], [-5.05, 4.86, 9.12], [-3.37, 3.89, 11.53], [-5.04, 2.93, 13.32], [-3.37, 3.89, 15.11], [-5.05, 4.91, 17.5], [-1.68, 8.74, 7.59], [-6.73, -3.89, 9.12], [-6.73, 3.89, 11.53], [-8.4, 2.91, 13.31], [-6.72, 3.9, 15.09], [-6.73, -3.87, 17.44], [-1.68, 2.91, 7.59], [-1.68, 4.86, 9.12], [-6.73, -1.94, 11.53], [-1.69, 2.92, 13.31], [-6.75, -1.95, 15.06], [-1.63, 4.87, 17.47], [-3.37, 5.83, 7.59], [-1.68, -0.97, 9.12], [-1.68, 6.8, 11.53], [-3.37, 5.83, 13.32], [-1.67, 6.8, 15.07], [-1.72, -0.98, 17.41], [-6.15, -3.43, 30.67], [-1.99, 1.9, 30.67], [-0.27, -0.08, 30.67], [-2.8, -0.54, 30.81], [-3.92, -1.5, 28.55], [-1.41, -1.02, 28.54], [-3.08, 0.91, 28.55], [-0.56, 1.4, 28.51], [-1.69, 0.43, 26.36], [-5.89, -4.91, 26.36], [-0.84, 2.87, 26.36], [-5.05, -2.48, 26.37], [-6.19, -3.46, 24.17], [-1.96, 1.88, 24.18], [-0.29, -0.06, 24.14], [-2.8, -0.56, 24.16], [-3.95, -1.53, 21.9], [-1.4, -1.02, 21.89], [-3.07, 0.88, 22.02], [-0.56, 1.41, 21.93], [-1.61, 0.54, 19.65], [-5.83, -5.04, 19.72], [-0.92, 3.04, 19.73], [-3.35, 2.43, 19.99], [-2.78, 6.28, 30.67], [-3.68, -2.95, 30.67], [-3.64, 3.8, 30.67], [-6.17, 3.35, 30.81], [-7.29, 2.38, 28.55], [-4.78, 2.87, 28.54], [-4.77, -3.95, 28.55], [-3.93, 5.29, 28.51], [-5.05, 4.32, 26.36], [-2.52, 4.8, 26.36], [-2.53, -1.99, 26.36], [-1.68, 7.23, 26.37], [-2.79, 6.27, 24.19], [-3.67, -2.97, 24.22], [-3.64, 3.84, 24.24], [-6.19, 3.34, 24.2], [-7.3, 2.36, 21.94], [-4.75, 2.83, 22.15], [-4.8, -3.9, 22.04], [-3.95, 5.31, 22.09], [-5.15, 4.19, 20.05], [-2.66, 4.83, 19.89], [-2.58, -2.06, 19.75], [-5.09, -2.59, 19.6], [-4.46, 1.43, 30.67], [-7.04, 0.93, 30.67], [-5.32, -1.05, 30.67], [-1.12, 4.32, 30.81], [-2.24, 3.35, 28.55], [-6.46, -1.99, 28.54], [-1.4, 5.77, 28.55], [-5.61, 0.43, 28.51], [-6.74, -0.54, 26.36], [-4.21, -0.05, 26.36], [-5.89, 1.89, 26.36], [-3.37, 2.38, 26.37], [-4.49, 1.38, 24.22], [-7.01, 0.92, 24.17], [-5.32, -1.04, 24.17], [-1.1, 4.33, 24.18], [-2.22, 3.37, 22.09], [-6.45, -1.99, 21.91], [-1.4, 5.79, 21.95], [-5.6, 0.4, 22.0], [-6.66, -0.51, 19.65], [-4.04, -0.06, 19.7], [-5.8, 1.83, 19.87], [-1.7, 7.18, 19.63]], "relaxed_positions_A": [[-5.05, -2.92, 7.59], [-5.05, -0.97, 9.12], [-3.37, -1.94, 11.53], [-5.05, -2.93, 13.28], [-3.38, -1.96, 15.04], [-5.07, -0.94, 17.37], [-6.73, -0.0, 7.59], [-6.73, 1.94, 9.12], [-5.05, 0.97, 11.53], [-6.73, -0.01, 13.28], [-5.05, 0.96, 15.01], [-6.71, 1.92, 17.4], [-3.37, -0.0, 7.59], [-3.36, 1.94, 9.12], [-1.68, 0.97, 11.53], [-3.36, -0.01, 13.28], [-1.67, 0.95, 15.03], [-3.36, 1.83, 17.38], [-5.05, 2.91, 7.59], [-5.05, 4.86, 9.12], [-3.37, 3.89, 11.53], [-5.04, 2.92, 13.29], [-3.37, 3.88, 15.08], [-5.06, 4.89, 17.47], [-1.68, 8.74, 7.59], [-6.73, -3.89, 9.12], [-6.73, 3.89, 11.53], [-8.4, 2.91, 13.29], [-6.73, 3.89, 15.06], [-6.73, -3.89, 17.43], [-1.68, 2.91, 7.59], [-1.68, 4.86, 9.12], [-6.73, -1.94, 11.53], [-1.69, 2.91, 13.29], [-6.74, -1.96, 15.05], [-1.62, 4.84, 17.44], [-3.37, 5.83, 7.59], [-1.68, -0.97, 9.12], [-1.68, 6.8, 11.53], [-3.37, 5.82, 13.3], [-1.68, 6.79, 15.05], [-1.74, -1.0, 17.39], [-6.15, -3.42, 30.68], [-1.99, 1.92, 30.68], [-0.27, -0.07, 30.68], [-2.8, -0.52, 30.82], [-3.92, -1.49, 28.55], [-1.41, -1.01, 28.55], [-3.08, 0.92, 28.55], [-0.56, 1.42, 28.52], [-1.69, 0.44, 26.36], [-5.89, -4.9, 26.36], [-0.84, 2.88, 26.37], [-5.05, -2.47, 26.37], [-6.2, -3.44, 24.17], [-1.97, 1.9, 24.17], [-0.3, -0.04, 24.14], [-2.81, -0.54, 24.16], [-3.96, -1.51, 21.91], [-1.41, -0.99, 21.91], [-3.08, 0.92, 22.01], [-0.57, 1.44, 21.93], [-1.61, 0.56, 19.63], [-5.83, -5.01, 19.76], [-0.9, 3.07, 19.76], [-3.33, 2.48, 19.93], [-2.78, 6.3, 30.68], [-3.67, -2.94, 30.68], [-3.64, 3.82, 30.68], [-6.17, 3.36, 30.82], [-7.29, 2.4, 28.55], [-4.78, 2.88, 28.55], [-4.77, -3.94, 28.55], [-3.93, 5.31, 28.52], [-5.05, 4.33, 26.36], [-2.52, 4.82, 26.36], [-2.53, -1.98, 26.37], [-1.68, 7.25, 26.37], [-2.79, 6.29, 24.19], [-3.67, -2.95, 24.22], [-3.65, 3.85, 24.22], [-6.2, 3.36, 24.19], [-7.3, 2.38, 21.97], [-4.76, 2.86, 22.12], [-4.81, -3.9, 22.03], [-3.96, 5.34, 22.09], [-5.14, 4.23, 20.04], [-2.65, 4.89, 19.87], [-2.58, -2.03, 19.76], [-5.08, -2.56, 19.6], [-4.46, 1.44, 30.68], [-7.04, 0.95, 30.68], [-5.32, -1.04, 30.68], [-1.12, 4.33, 30.82], [-2.24, 3.37, 28.55], [-6.46, -1.98, 28.55], [-1.4, 5.78, 28.55], [-5.61, 0.45, 28.52], [-6.73, -0.53, 26.36], [-4.21, -0.04, 26.36], [-5.89, 1.91, 26.37], [-3.37, 2.39, 26.37], [-4.5, 1.4, 24.2], [-7.02, 0.94, 24.16], [-5.33, -1.02, 24.17], [-1.11, 4.35, 24.18], [-2.24, 3.4, 22.08], [-6.45, -1.97, 21.91], [-1.41, 5.81, 21.94], [-5.61, 0.42, 21.98], [-6.65, -0.46, 19.66], [-4.05, -0.03, 19.72], [-5.79, 1.87, 19.85], [-1.7, 7.22, 19.61]], "largest_force_eV_per_A": 0.018}, "run_times": ["structure search with the learned potential PET-MAD and D3 (114 atoms): 163 s on 16 vCPUs (AMD EPYC).", "r²SCAN+rVV10 relaxation of a slab in our DFT code, 3 runs (42 to 114 atoms): 20 to 321 s each on 16 vCPUs (AMD EPYC).", "r²SCAN+rVV10 single point of a slab in our DFT code, 3 runs (42 to 114 atoms): 18 to 455 s each on 16 vCPUs (AMD EPYC)."]}